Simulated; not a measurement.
{"material": "amorphous Ti₆₈Nb₃₂ oxide", "nominal_atomic_percent": {"Nb": 10.13, "O": 68.35, "Ti": 21.52}, "how_its_cells_were_made": "The learned potential PET-MAD-S 1.6 cooled 6 melts of about 99 atoms (starting temperature 3200 to 3500 K) at 70 to 77 K/ps, with its pressure corrected to DFT's, to 45% of their starting temperature, and then to 300 K in a few ps. VASP, in r²SCAN+rVV10 without spin, then relaxed each glass's atoms and volume at 0 K. Springs kept the hot anions from pairing. So fast a quench leaves more disorder than a real glass has, and the composition may really crystallise or unmix.", "cell": "Number 4 of 6. One cell's values scatter about the glass's.", "atoms_in_the_cell": {"Nb": 10, "O": 67, "Ti": 21}, "structure": {"method": "A learned potential's quench, last relaxed in r²SCAN+rVV10 by our DFT code.", "cubic_cell_side_angstrom": 10.606, "positions_angstrom": {"Nb": [[7.07, 7.35, 5.07], [0.87, 9.08, 0.83], [4.47, 9.87, 3.94], [7.54, 3.95, 5.75], [6.98, 0.46, 5.45], [2.38, 3.0, 0.16], [1.79, 7.7, 4.29], [8.84, 2.84, 2.91], [1.29, 1.1, 3.19], [7.47, 5.16, 10.3]], "O": [[9.17, 5.41, 6.51], [4.07, 5.49, 6.73], [2.02, 7.93, 10.28], [0.83, 6.76, 5.72], [2.65, 4.36, 9.22], [4.57, 4.39, 3.17], [0.7, 2.58, 9.97], [10.44, 7.33, 0.64], [8.45, 1.36, 8.99], [8.52, 6.05, 1.08], [8.53, 6.65, 9.23], [8.97, 4.08, 9.69], [0.14, 6.15, 3.3], [10.3, 1.96, 3.74], [3.35, 8.57, 4.85], [9.81, 3.89, 1.76], [6.64, 6.94, 3.26], [8.85, 4.36, 4.34], [4.94, 1.81, 1.53], [8.46, 8.73, 1.9], [8.91, 7.63, 4.84], [6.6, 3.34, 10.38], [8.51, 10.2, 4.28], [2.78, 1.77, 7.45], [3.27, 1.61, 10.03], [1.71, 8.13, 2.47], [3.78, 4.11, 0.92], [6.12, 5.7, 8.9], [1.67, 10.44, 10.52], [6.64, 10.31, 0.96], [1.51, 5.26, 0.94], [6.34, 1.31, 7.05], [7.86, 2.12, 4.98], [6.27, 0.33, 3.56], [7.49, 7.4, 7.02], [5.08, 8.82, 2.57], [6.36, 5.55, 5.42], [4.78, 0.58, 5.46], [3.98, 6.72, 1.55], [7.0, 3.32, 2.74], [3.1, 0.19, 3.12], [5.03, 3.21, 8.12], [0.51, 6.17, 8.59], [2.93, 5.95, 4.07], [6.11, 5.32, 1.1], [1.57, 1.19, 5.13], [1.86, 2.43, 1.98], [9.91, 8.56, 7.36], [5.15, 8.42, 8.19], [5.73, 0.86, 9.37], [0.97, 4.04, 5.05], [4.2, 9.41, 0.04], [7.75, 3.42, 7.47], [6.67, 7.55, 0.11], [8.58, 1.25, 1.89], [0.62, 9.24, 4.76], [2.66, 9.7, 8.14], [0.18, 0.52, 8.31], [0.41, 10.38, 2.25], [8.44, 10.4, 6.69], [9.9, 9.46, 10.28], [5.66, 3.3, 5.51], [3.55, 6.6, 9.11], [0.09, 2.98, 7.29], [3.33, 3.24, 5.56], [6.16, 8.96, 5.21], [7.8, 9.1, 9.2]], "Ti": [[1.95, 0.58, 8.8], [4.34, 5.0, 8.39], [10.31, 5.7, 1.63], [6.66, 2.25, 8.8], [6.67, 7.67, 8.62], [3.59, 8.56, 9.22], [3.15, 5.38, 2.26], [9.14, 10.2, 8.5], [5.77, 7.2, 1.69], [7.72, 10.37, 2.41], [9.6, 9.23, 5.49], [1.54, 2.64, 6.15], [5.56, 3.49, 1.67], [4.39, 4.69, 5.05], [4.5, 2.07, 6.61], [9.84, 2.68, 8.84], [1.85, 6.1, 9.77], [10.43, 5.36, 5.03], [5.11, 0.38, 0.37], [9.6, 6.76, 7.71], [8.64, 8.07, 0.25]]}}, "density": {"method": "The volume that VASP's r²SCAN+rVV10 gave after the learned potential's quench.", "known_error": "It was 4% from the measured density (root mean square) in 45 oxide glasses and dense films.", "g_per_cm3": 4.18}, "thermal_conductivity": {"method": "Calculated by the harmonic theory of Allen and Feldman, in r²SCAN+rVV10 without spin, by our plane-wave PAW DFT code. That relaxed the cell's atoms again at its volume, to 0.003 eV/Å, and found its force constants by perturbation theory, at 500 eV and Γ. They were interpolated to 4×4×4 wavevectors, with the long-ranged forces of the Born charges. A mode's diffusivity sums its couplings to the others by the heat flux, and we gave that sum's delta function a Gaussian's standard deviation of 1.2 meV, which is four spacings of the lower half of the modes. The modes have Bose–Einstein statistics, and the structure is frozen at every temperature. Anharmonicity, the long free paths of sound waves, any electrons' heat and a film's interfaces are left out.", "known_error": "It usually reads low, and it failed its check on films. For about 55 bulk oxide glasses at room temperature, it gave a median 0.8 of the measured value, and 0.65 to 1.1 for eight in ten. About a quarter of those were measured as diffusivities, which we multiplied by our own heat capacities. For 19 oxide and nitride films the median was 0.8 too, but that range was 0.5 to 1.6, and it predicted the changes between one laboratory's films no better than assuming none. In–Zn and In–Ga–Zn oxides read 0.45 to 0.75, and no oxide of Hf or Zr could be checked. Other temperatures are nearly unchecked, and the cold values can be much lower still, as Si₃N₄'s was at 100 K.", "at_300_k_w_per_m_k": 1.07, "along_x_y_and_z_at_300_k_w_per_m_k": [1.11, 1.1, 1.0], "by_temperature_w_per_m_k": {"100 K": 0.514, "150 K": 0.732, "200 K": 0.886, "250 K": 0.995, "300 K": 1.07, "400 K": 1.17, "500 K": 1.23, "600 K": 1.26}}, "dielectric_response": {"method": "Perturbation theory in r²SCAN+rVV10 by our DFT code, on a shifted 2×2×2 mesh, with the ions' part from the harmonic modes at Γ. One soft mode can dominate that part in a cell.", "known_error": "These weren't themselves checked against measurements. In 356 oxide cells both constants were a median 2% above those of a method in VASP, whose static constant erred by about 25% against measured oxides. That one was 1.6 to 1.8 times too high for five of nine films with much La or Zr, and only 0.4 to 0.6 of the four highest measured constants, those of Nb₂O₅, SrTa₂O₆, LaLuO₃ and a bismuth borate.", "electronic_dielectric_constant": 5.4, "static_dielectric_constant": 31.5, "mean_born_charges_e": {"Nb": 6.72, "O": -2.7, "Ti": 5.42}}, "run_times": ["r²SCAN+rVV10 relaxation, perturbation theory with a field and Allen–Feldman sums in our DFT code (98 atoms): 538 s on 16 vCPUs (AMD EPYC)."]}